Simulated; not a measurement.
{"formula": "YAtBr2", "space_group": "C2/m", "property": "spin–orbit splittings at the band edges", "method": {"name": "r²SCAN with spin–orbit coupling", "program": "dft", "known_error": "In our tests on 11 semiconductors with no atom heavier than tellurium, r²SCAN's split-off energies were typically 5% under the measured ones (in Carrier and Wei, arXiv:cond-mat/0403409), while its gaps are usually too narrow, and its spin splittings have had only one test against measurement (Sakano et al., arXiv:1205.3005)."}, "notes": ["The bands, and so the gap, were made self-consistent with spin–orbit coupling, with no atom moved.", "The crystal has an inversion, which with time reversal keeps every level twofold, so no band's spins are split.", "Coordinates of k are in the reciprocal axes of the conventional cell.", "The remaining notes are on the crystal's structure and ground state.", "Nearly all the compounds of At from which the hull is built are copies of like elements' compounds, so a missing competing phase is likelier than usual.", "Spin–orbit coupling, left out unless a result names it, is strong in At. In our r²SCAN tests it raised four astatides' formation energies by 0.2 eV per At atom, lowered KAtF₄'s by as much, and narrowed the astatides' gaps by up to 0.9 eV.", "The gap of a halide in r²SCAN+rVV10 is typically 25 to 35% too narrow, by our tests.", "With spin–orbit coupling a gap in r²SCAN+rVV10 is usually too narrow, so it needn't be nearer the real one than the gap without."], "values": {"r²SCAN_gap_without_the_coupling_eV": 3.26, "r²SCAN_gap_with_the_coupling_eV": 2.61, "valence_top_at": "Γ", "conduction_bottom_at": "zone-boundary point k = (0, 1, 0)", "valence_spin_splitting_meV": 0, "valence_spin_splitting_coefficient_α_eV_Å": 0, "conduction_spin_splitting_meV": 0, "conduction_spin_splitting_coefficient_α_eV_Å": 0}, "structure": {"cell": {"a": 7.04, "b": 13.097, "c": 6.859, "beta": 103.57}, "sites": [["Y", "4g", 0, 0.1683, 0], ["At", "4i", 0.2311, 0, 0.2778], ["Br", "8j", 0.2702, 0.1828, 0.7612]], "relaxed_in": "r²SCAN+rVV10", "starting_structure": "a guess, made by putting other elements into another crystal's structure, with its cell estimated from like compounds, by learned potentials and a fit to DFT's volumes"}, "ground_state": {"method": "r²SCAN+rVV10", "program": "dft", "energy_above_hull_meV_per_atom": 5, "magnetic_order": "none"}, "notes_on_the_results": {"notes": ["Without the coupling, neither edge is a threefold level that lies clear of the other bands, so no split-off energy is given."]}, "run_times": {"this_property": ["r²SCAN single point, 2 runs (8 atoms): 15 s (36 k-points) and 29 s (135 k-points) on 4 vCPUs (Intel Xeon).", "r²SCAN single point with band energies, 2 runs (8 atoms, 36 k-points): 21 s (bands at 21 k-points) and 29 s (bands at 79 k-points) on 4 vCPUs (Intel Xeon).", "r²SCAN+SOC single point with band energies (8 atoms, 36 k-points, with a search for the band edges over many further k-points): 76 s on 16 vCPUs (AMD EPYC).", "Together these used 27 vCPU-minutes."]}}